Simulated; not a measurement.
{"material": "amorphous SiO₂/largely crystalline HfO₂ with an oxide layer of 75% Ti and 25% Ce", "family": "dipole layers between amorphous silica and largely crystalline hafnia", "design": {"dopant": "Ti", "codopant": "Ce", "share": 25}, "added_cations_1e14_per_cm2": {"Ce": 1.81, "Ti": 5.44}, "method": "Learned potentials made this structure. NEP89 quenched the two films, and PET-MAD relaxed them, and then, with every mass set to 25 u, melted the middle of the stack at 5000 K, held it at 3200 K for 4.5 ps, cooled it to 1400 K in 9 ps and then to 100 K, and relaxed it. r²SCAN at 500 eV (PAW, Γ point, dipole correction) then relaxed it for up to 12 steps, towards 0.12 eV/Å. Atoms tagged 0 stayed where the potentials put them, and those tagged 2 moved as one body. The undoped stacks' and crystalline oxides' values were calculated beforehand in the DFT code, with the same PAW files. A threshold shift is the vacuum step of a blank, which is the same stack with a layer of HfO₂, less this stack's.", "check_against_measurements": "This method missed its check: for six elements, differences between mean shifts were 0.32 V off, where 0.25 was allowed and predicting no change gives 0.44. That supports a large change's direction, and not its size. The other quantities are unchecked. No measured shift was compared for Ce. Measured with Ti alone, in other stacks: about +0.25 V for 1 nm of its oxide (Maeng et al., Applied Physics Letters 96, 082905, 2010).", "limits": "There is no silicon channel, gate metal or fixed charge, and the layer was put at the interface by hand. The potentials have no explicit long-range electrostatics. PET-MAD's energies favour large dipoles more than r²SCAN's do, so it probably exaggerates differences between layers. The slab's free faces can set its gap. The melt's height is fixed by an assumed volume for each oxide, which the added thickness mostly repeats.", "note": "This is one small glass. Its step scatters from glass to glass by 0.6 to 1.2 V, depending on the layer, so only the mean of many is a prediction. A state's shares are as the DFT code divides it among the atoms, and another division would give other shares.", "zero_of_the_shifts": "The blank only adds HfO₂ to HfO₂, which should shift nothing, yet its vacuum step lies 0.26 ± 0.05 V from that of the stack with no layer, for an unknown cause. So the zero of these shifts is unsure by about that much, and those from the blank were mostly more negative than the measured ones.", "threshold_shift_of_all_cells_V": {"mean": -0.278, "standard_error": 0.061, "cells": 122, "mean_from_the_stack_with_no_layer": -0.015}, "r2SCAN": {"vacuum_step_hafnia_less_silica_eV": 0.055, "slab_gap_eV": 1.465, "highest_filled_state_shares": {"Si": 0.0, "O": 0.95, "Hf": 0.05, "Ce": 0.0, "Ti": 0.0}, "lowest_empty_state_shares": {"Si": 0.0, "O": 0.04, "Hf": 0.0, "Ce": 0.95, "Ti": 0.0}, "threshold_shift_V": -0.452, "largest_force_left_eV_per_angstrom": 0.083, "dopants": {"Ce": {"effective_coordination_number": 5.0, "oxygen_bond_angstrom": 2.253, "share_of_its_oxygens_on_Si": 0.36, "share_of_its_oxygens_on_Hf": 0.45}, "Ti": {"effective_coordination_number": 4.72, "oxygen_bond_angstrom": 1.899, "share_of_its_oxygens_on_Si": 0.52, "share_of_its_oxygens_on_Hf": 0.4}}, "Si_O_Si_bridges": 37, "oxygens_on_one_Si": 22, "O_O_bonds": 0}, "structure_from_the_learned_potentials": {"cell_angstrom": [10.5, 10.5, 30.0], "elements": "Si O O Si Si Si Si O O Si Si O Si O O O O O O Si O O Si O O O O Si O Si O Si O O O O O O Si O O O Si O Si O Si Si O Si O Si Si O O Si O O O O O O O Si O Si O O O O O O O O O O Hf O O O O O O Hf Hf O Hf Hf Hf Hf O Hf O O Hf Hf Hf O O O O O O Hf Hf O O O O O O O Hf O O Hf O O O O O Hf O Hf O O O O O O O Hf O Hf O Hf Hf O O O Hf O Hf Hf Ce O Ti Ti O O Ti O O O O O O O Ce Ti Ti O O O O O O Ti", "tags": "111001111100101010001101100110101000101010111000011100101001101101110101111211211211111112111211211121221121112122111221211122121221121121112211111111111111111111111111", "positions_angstrom": [[4.727, 4.268, 16.856], [4.312, 4.995, 10.342], [9.695, 6.077, 12.102], [3.596, 3.694, 6.6], [5.059, 10.08, 8.42], [7.688, 4.359, 16.989], [2.624, 4.737, 13.656], [7.492, 8.347, 16.148], [5.754, 3.153, 12.805], [8.676, 7.253, 16.533], [6.963, 6.134, 8.187], [6.933, 4.547, 8.478], [7.245, 8.649, 14.537], [4.485, 0.013, 5.209], [6.17, 4.222, 17.708], [4.47, 0.942, 7.724], [9.657, 0.408, 12.326], [0.477, 1.61, 7.867], [4.698, 9.013, 7.272], [1.615, 8.083, 7.059], [5.179, 3.633, 15.438], [10.116, 5.659, 9.354], [4.222, 6.594, 6.553], [3.873, 5.463, 12.974], [7.711, 3.61, 10.847], [10.227, 4.294, 7.209], [6.672, 10.283, 8.586], [4.632, 5.92, 11.608], [3.168, 2.724, 10.599], [5.058, 1.201, 6.206], [2.83, 7.629, 18.798], [3.952, 9.093, 5.808], [9.974, 8.373, 11.187], [4.401, 7.62, 5.272], [2.312, 8.982, 5.85], [0.42, 6.954, 6.986], [2.396, 3.191, 13.104], [8.428, 6.353, 7.485], [4.255, 3.51, 9.707], [5.656, 6.439, 7.295], [0.602, 3.68, 11.411], [4.059, 3.789, 8.147], [8.167, 0.146, 12.847], [10.161, 0.082, 9.711], [7.118, 3.226, 9.377], [4.502, 2.638, 5.756], [7.608, 0.792, 7.687], [0.862, 3.185, 7.684], [8.03, 2.126, 8.559], [3.624, 8.934, 11.101], [1.668, 6.031, 10.84], [0.79, 4.866, 10.179], [9.959, 5.845, 7.725], [2.048, 3.235, 6.584], [7.619, 1.516, 13.568], [10.395, 0.1, 8.121], [7.017, 7.029, 9.54], [1.39, 3.783, 9.111], [3.802, 5.15, 5.951], [4.306, 9.665, 9.796], [2.43, 4.544, 15.253], [8.996, 0.065, 7.258], [7.358, 9.679, 11.86], [1.938, 2.595, 11.627], [0.916, 9.347, 7.86], [6.903, 4.106, 12.198], [5.64, 2.662, 9.767], [3.933, 9.769, 12.449], [6.688, 1.162, 6.371], [8.027, 4.314, 13.305], [2.917, 7.122, 7.468], [4.384, 7.474, 11.293], [0.775, 9.075, 17.447], [1.67, 3.513, 19.917], [6.323, 8.399, 20.934], [6.764, 0.235, 24.791], [5.678, 10.245, 17.174], [9.117, 7.627, 18.07], [8.693, 6.011, 23.15], [0.692, 8.842, 20.035], [0.539, 3.068, 16.936], [9.958, 3.971, 22.409], [9.156, 1.037, 17.613], [8.078, 1.392, 19.27], [9.947, 4.316, 13.35], [6.733, 2.785, 20.098], [4.391, 8.469, 20.138], [3.128, 1.976, 18.922], [0.321, 2.318, 21.505], [5.291, 5.811, 23.66], [7.902, 5.848, 16.395], [5.641, 2.142, 21.865], [1.992, 8.799, 11.041], [3.604, 9.403, 23.618], [6.242, 4.893, 20.003], [10.369, 5.905, 21.865], [7.63, 7.589, 22.444], [3.748, 10.119, 20.848], [1.544, 1.07, 11.66], [6.73, 0.952, 15.961], [6.676, 4.813, 24.634], [4.152, 9.354, 16.156], [0.396, 7.512, 22.914], [5.524, 9.854, 23.6], [0.756, 7.432, 18.641], [5.316, 8.411, 18.256], [7.437, 2.678, 22.701], [6.458, 5.806, 21.844], [3.956, 2.325, 20.739], [4.322, 4.963, 19.977], [2.015, 2.474, 22.535], [8.952, 7.698, 20.903], [2.768, 0.546, 22.363], [6.089, 7.882, 23.77], [10.059, 4.984, 15.171], [7.587, 8.288, 19.363], [8.629, 4.161, 18.279], [6.409, 0.267, 21.983], [4.649, 4.098, 22.637], [6.926, 6.459, 19.122], [3.537, 6.543, 24.162], [3.086, 4.209, 21.384], [3.773, 7.283, 21.515], [0.367, 0.061, 18.731], [8.572, 9.269, 23.062], [9.916, 0.803, 22.506], [1.425, 0.883, 20.406], [8.928, 2.398, 24.74], [10.487, 0.214, 15.542], [1.864, 5.637, 22.128], [4.484, 1.289, 23.187], [0.128, 4.073, 18.597], [7.075, 10.187, 18.666], [8.206, 0.927, 23.621], [4.429, 5.838, 16.692], [10.195, 9.34, 21.799], [8.33, 4.054, 23.835], [9.772, 2.474, 19.772], [9.146, 10.362, 20.097], [4.64, 0.922, 18.25], [2.487, 7.67, 22.918], [1.482, 9.601, 22.666], [3.731, 7.606, 17.022], [8.764, 1.354, 15.518], [7.903, 7.546, 11.434], [3.587, 3.39, 17.588], [0.993, 5.896, 15.621], [0.681, 7.208, 12.029], [0.084, 5.818, 19.857], [6.232, 5.602, 11.886], [0.406, 10.126, 11.265], [10.035, 7.461, 15.674], [4.484, 1.278, 14.446], [1.291, 5.676, 13.43], [0.752, 8.42, 13.5], [10.213, 2.485, 14.327], [0.95, 5.695, 17.462], [8.365, 9.849, 14.317], [1.552, 1.941, 15.545], [0.871, 9.062, 15.208], [5.973, 2.32, 14.477], [5.772, 9.209, 14.348], [7.893, 3.191, 15.899], [2.129, 7.524, 15.732], [1.834, 1.015, 17.732], [2.272, 10.255, 14.76], [7.602, 7.427, 13.583], [4.083, 10.036, 14.226]]}, "structure_after_r2SCAN": {"cell_angstrom": [10.5, 10.5, 30.0], "elements": "Si O O Si Si Si Si O O Si Si O Si O O O O O O Si O O Si O O O O Si O Si O Si O O O O O O Si O O O Si O Si O Si Si O Si O Si Si O O Si O O O O O O O Si O Si O O O O O O O O O O Hf O O O O O O Hf Hf O Hf Hf Hf Hf O Hf O O Hf Hf Hf O O O O O O Hf Hf O O O O O O O Hf O O Hf O O O O O Hf O Hf O O O O O O O Hf O Hf O Hf Hf O O O Hf O Hf Hf Ce O Ti Ti O O Ti O O O O O O O Ce Ti Ti O O O O O O Ti", "tags": "111001111100101010001101100110101000101010111000011100101001101101110101111211211211111112111211211121221121112122111221211122121221121121112211111111111111111111111111", "positions_angstrom": [[5.074, 4.175, 16.87], [4.557, 5.065, 10.278], [9.935, 6.024, 12.103], [3.596, 3.694, 6.6], [5.059, 10.08, 8.42], [8.028, 4.294, 17.007], [2.855, 4.668, 13.642], [7.786, 8.275, 16.121], [5.988, 3.104, 12.801], [8.977, 7.19, 16.534], [6.963, 6.134, 8.187], [6.933, 4.547, 8.478], [7.553, 8.58, 14.508], [4.485, 0.013, 5.209], [6.514, 4.119, 17.72], [4.47, 0.942, 7.724], [9.956, 0.357, 12.374], [0.477, 1.61, 7.867], [4.698, 9.013, 7.272], [1.615, 8.083, 7.059], [5.503, 3.547, 15.443], [10.159, 5.685, 9.365], [4.222, 6.594, 6.553], [4.09, 5.38, 12.928], [7.836, 3.631, 10.808], [10.227, 4.294, 7.209], [6.672, 10.283, 8.586], [4.852, 5.917, 11.597], [3.259, 2.875, 10.6], [5.058, 1.201, 6.206], [3.166, 7.568, 18.78], [3.952, 9.093, 5.808], [10.193, 8.35, 11.24], [4.401, 7.62, 5.272], [2.312, 8.982, 5.85], [0.42, 6.954, 6.986], [2.554, 3.13, 13.104], [8.428, 6.353, 7.485], [4.369, 3.573, 9.689], [5.656, 6.439, 7.295], [0.719, 3.67, 11.439], [4.059, 3.789, 8.147], [8.448, 0.091, 12.85], [10.18, 0.051, 9.714], [7.166, 3.237, 9.378], [4.502, 2.638, 5.756], [7.608, 0.792, 7.687], [0.862, 3.185, 7.684], [8.03, 2.126, 8.559], [3.779, 8.915, 11.141], [1.806, 5.999, 10.801], [0.841, 4.876, 10.192], [9.959, 5.845, 7.725], [2.048, 3.235, 6.584], [7.896, 1.463, 13.548], [10.395, 0.1, 8.121], [7.054, 7.007, 9.554], [1.39, 3.783, 9.111], [3.802, 5.15, 5.951], [4.37, 9.655, 9.812], [2.739, 4.497, 15.243], [8.996, 0.065, 7.258], [7.671, 9.623, 11.839], [2.058, 2.603, 11.612], [0.916, 9.347, 7.86], [7.105, 4.094, 12.208], [5.702, 2.656, 9.771], [4.102, 9.762, 12.472], [6.688, 1.162, 6.371], [8.255, 4.271, 13.291], [2.917, 7.122, 7.468], [4.558, 7.475, 11.347], [1.066, 9.026, 17.444], [2.028, 3.435, 19.922], [6.658, 8.294, 20.949], [7.114, 0.138, 24.805], [6.04, 10.175, 17.206], [9.435, 7.553, 18.067], [9.044, 5.915, 23.165], [1.015, 8.766, 20.028], [0.904, 3.021, 16.944], [10.308, 3.874, 22.423], [9.493, 0.985, 17.61], [8.427, 1.314, 19.288], [10.174, 4.277, 13.413], [7.092, 2.694, 20.119], [4.726, 8.357, 20.154], [3.467, 1.899, 18.944], [0.664, 2.226, 21.537], [5.642, 5.715, 23.674], [8.195, 5.787, 16.41], [5.986, 2.056, 21.89], [2.156, 8.758, 11.061], [3.954, 9.306, 23.633], [6.587, 4.796, 20.021], [10.722, 5.812, 21.89], [7.98, 7.493, 22.458], [4.091, 10.003, 20.856], [1.746, 1.059, 11.524], [7.044, 0.879, 15.947], [7.026, 4.716, 24.648], [4.574, 9.246, 16.132], [0.746, 7.416, 22.929], [5.874, 9.757, 23.614], [1.091, 7.372, 18.638], [5.666, 8.33, 18.278], [7.788, 2.581, 22.715], [6.812, 5.706, 21.852], [4.296, 2.212, 20.76], [4.67, 4.844, 19.994], [2.366, 2.378, 22.549], [9.289, 7.62, 20.91], [3.118, 0.45, 22.377], [6.44, 7.785, 23.785], [10.348, 4.937, 15.218], [7.913, 8.187, 19.381], [8.987, 4.099, 18.285], [6.759, 0.17, 21.997], [5.0, 4.002, 22.651], [7.264, 6.361, 19.131], [3.888, 6.446, 24.176], [3.431, 4.109, 21.409], [4.125, 7.169, 21.53], [0.705, 0.006, 18.762], [8.923, 9.172, 23.076], [10.267, 0.706, 22.52], [1.787, 0.802, 20.419], [9.279, 2.302, 24.754], [10.815, 0.174, 15.527], [2.215, 5.541, 22.142], [4.834, 1.192, 23.201], [0.481, 4.016, 18.633], [7.445, 10.108, 18.667], [8.556, 0.83, 23.635], [4.778, 5.745, 16.705], [10.544, 9.25, 21.823], [8.68, 3.957, 23.85], [10.141, 2.387, 19.772], [9.505, 10.318, 20.125], [4.971, 0.841, 18.251], [2.838, 7.573, 22.932], [1.833, 9.505, 22.681], [4.112, 7.519, 17.032], [9.073, 1.297, 15.54], [8.139, 7.485, 11.399], [3.925, 3.3, 17.588], [1.304, 5.849, 15.645], [0.91, 7.183, 12.064], [0.426, 5.752, 19.867], [6.44, 5.602, 11.925], [0.593, 10.107, 11.197], [10.34, 7.399, 15.683], [4.763, 1.212, 14.454], [1.539, 5.625, 13.439], [1.068, 8.332, 13.555], [10.507, 2.447, 14.346], [1.282, 5.624, 17.475], [8.661, 9.788, 14.307], [1.875, 1.878, 15.561], [1.195, 9.005, 15.266], [6.259, 2.24, 14.45], [6.093, 9.138, 14.215], [8.238, 3.133, 15.911], [2.453, 7.46, 15.794], [2.161, 0.954, 17.746], [2.616, 10.17, 14.87], [7.92, 7.361, 13.551], [4.409, 9.959, 14.245]]}, "run_times": ["melt and quench of 2 cells with the learned potential PET-MAD, 64 runs (168 atoms): 2,931 to 5,860 s each on 4 vCPUs (AMD EPYC).", "r²SCAN relaxation, 128 runs (168 atoms): 215 to 11,271 s each on 16 vCPUs (AMD EPYC, Intel Xeon).", "HSE06 single point, 4 runs (168 atoms): 455 to 694 s each on 16 vCPUs (AMD EPYC)."]}